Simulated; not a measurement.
{"formula": "AgSc(SeO4)2", "space_group": "C2/m", "property": "Bader charges", "method": {"name": "r²SCAN, with Bader's analysis of the density", "program": "our DFT code", "known_error": "In our tests on over 100 crystals, our DFT code's and VASP's mean charges of an element differed by 0.01 e in the median, and by about 0.3 e at most, in perchlorates, where our DFT code's match a calculation with all the electrons."}, "notes": ["Sites are numbered by element in the order of the structure's list, and are given only where an element's atoms differ by 0.05 e or more.", "A Bader charge is not an oxidation state: in a salt it's usually smaller, and in an alloy it also counts how the atoms share the space.", "Our own script averages the atoms' charges, and gives any maximum of the density on a bond between two like atoms of a non-metal or metalloid to those atoms.", "The remaining notes are on the crystal's structure and ground state.", "r²SCAN puts Cu's and Ag's filled d levels too high, so such a compound's gap is typically 0.8 to 1.5 eV too narrow, and can close."], "structure": {"cell": {"a": 8.59, "b": 5.611, "c": 7.308, "beta": 91.4}, "sites": [["Ag", "2a", 0, 0, 0], ["Sc", "2c", 0, 0, 0.5], ["Se", "4i", 0.3531, 0, 0.2694], ["O", "4i", 0.233, 0, 0.4414], ["O", "4i", 0.2693, 0, 0.0695], ["O", "8j", 0.0337, 0.2614, 0.7061]], "relaxed_in": "r²SCAN", "starting_structure": "a calculated one, made by putting other elements into a structure from the Materials Project or the Crystallography Open Database and relaxing it with the learned potential PET-OMat"}, "values": {"mean_charges_e": {"Ag": 0.79, "Sc": 2.21, "Se": 3.02, "O": -1.13}, "charges_of_unlike_sites_e": {"O1": -1.15, "O2": -1.05, "O3": -1.16}, "mean_basin_volumes_Å3": {"Ag": 19.9, "Sc": 8.4, "Se": 8.4, "O": 16.0}}, "ground_state": {"method": "r²SCAN", "program": "our DFT code", "energy_above_hull_meV_per_atom": 12, "magnetic_order": "none"}, "run_times": {"this_property": ["Our DFT code, r²SCAN single point with Bader charges (12 atoms, 240 k-points): 27 s on 4 vCPUs (AMD EPYC)."]}}